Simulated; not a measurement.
{"formula": "AgSc(SeO4)2", "space_group": "R-3", "property": "refractive index and optical absorption", "method": {"name": "r²SCAN by independent particles, moved to HSE06's gap, without excitons, local fields, phonons or spin–orbit coupling", "program": "dft", "known_error": "In our tests on 54 crystals with direct gaps over 1.2 eV, it missed the refractive index measured below the gap by 3% on average, while Abbe numbers were about a quarter too high, and absorption near the edge was often only half the measured."}, "notes": ["The remaining notes are on the crystal's structure and ground state.", "r²SCAN puts Cu's and Ag's filled d levels too high, so such a compound's gap is typically 0.8 to 1.5 eV too narrow, and can close."], "caution": "Some of these results are doubtful; see the notes after them.", "structure": {"cell": {"a": 5.018, "c": 21.956}, "sites": [["Ag", "3a", 0, 0, 0], ["Sc", "3b", 0, 0, 0.5], ["Se", "6c", 0, 0, 0.2497], ["O", "6c", 0, 0, 0.3233], ["O", "18f", 0.0179, 0.3642, 0.8902]], "relaxed_in": "r²SCAN", "starting_structure": "a calculated one from the Alexandria database"}, "values": {"refractive_index_at_long_wavelengths": 1.82, "electronic_permittivity": 3.33, "refractive_index_at_589_nm": 1.85, "refractive_index_at_589_nm_by_polarisation": {"across c": 1.85, "along c": 1.86}, "birefringence_at_long_wavelengths": 0.014, "birefringence_at_589_nm": 0.014, "abbe_number": 44, "onset_of_direct_absorption_at_1_per_μm_eV": 5.33, "onset_above_band_gap_eV": 0.69, "onset_of_direct_absorption_at_10_per_μm_eV": 6.16, "direct_absorption_at_589_nm_per_μm": 0, "efficiency_of_an_ideal_solar_cell_0.5_μm_thick_by_direct_absorption_percent": 0.0}, "ground_state": {"method": "r²SCAN", "program": "dft", "energy_above_hull_meV_per_atom": 43, "magnetic_order": "none"}, "notes_on_the_results": {"notes": ["Every transition is moved up by 1.43 eV, which makes the least direct gap 4.84 eV, as in HSE06. The band gap in HSE06 is 4.63 eV, and without phonons nothing is absorbed between the two.", "The transition across r²SCAN's least direct gap, at Γ, is forbidden or nearly so: its Kane energy 2|p|²/m is under 0.01 eV. The first transition at that point whose mean Kane energy is 1 eV or more lies 1.04 eV higher.", "Direct absorption that is under 1 per μm, but can still matter in a thick piece, begins at the least direct gap of 4.84 eV.", "Some polarisation reaches 1 per μm at 5.26 eV, and at 5.62 eV all of them do, a spread of 0.36 eV. By axis, it is first reached at 5.26 eV across c and 5.62 eV along c.", "Up to 12 eV, the mean ε₂, smoothed by 0.1 eV, has peaks of 3.6 at 8.4 eV, 3.4 at 9.2 eV, 3.5 at 10.3 eV and 3.5 at 11.5 eV.", "Spin–orbit coupling, which is left out, narrows the band gap by 0.07 eV, and may move the onsets by as much.", "The onsets share the error of HSE06's gap. In our tests on crystals other than halides to which it gave 4 to 6 eV, HSE06 missed 14 measured band gaps by 0.4 eV on average, nearly always too narrow, and 28 edges of absorption by as much, either way."]}, "run_times": {"this_property": ["HSE06 single point (12 atoms, 32 k-points): 7 s on 16 vCPUs (Intel Xeon).", "r²SCAN single point with independent-particle optics (12 atoms, 108 k-points, 96 bands, k·p interpolation between the k-points): 22 s on 4 vCPUs (AMD EPYC).", "r²SCAN single point with independent-particle optics (12 atoms, 108 k-points, 1 k-point for the optics, 25 empty bands): 9 s on 4 vCPUs (AMD EPYC).", "Together these used 3.9 vCPU-minutes."]}}